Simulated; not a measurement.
{"film": "amorphous Sn–Zn oxide (Sn:Zn = 2:1)", "defect": "an oxygen vacancy", "series": "Oxygen vacancies in amorphous Sn–Zn oxide (Sn:Zn = 2:1), from site to site", "method": "Plane-wave PAW DFT in our DFT code, at the one k-point (¼, ¼, ¼) and at the film's own fixed lattice. r²SCAN found the structures, with the middle of a smooth cutoff at 330 eV in the searches and then at 540 eV. HSE06, DD-PBE0 and HISS are single points at those structures, at 510 eV. DD-PBE0 has 1/ε∞ = 0.261 of exact exchange, by the film's calculated ε∞, and HISS is a double range-separated hybrid. An even number of electrons was relaxed without spin, and then tested for a lower magnetic state in r²SCAN, but in the hybrids only at saddles with a narrow gap. \"HSE06, relaxed\" is no single point, but has each structure converged again in HSE06. At each charge DFT relaxed starting structures about the site, and for a full shell that stayed there a learned potential proposed more. The lowest form at the site was taken, which needn't be the lowest in the cell. Where hops were searched, it then settled, step by step, into any lower minimum that it reaches with its electrons kept, either over less than 0.2 eV or, if that minimum is no hop away, by a way no higher than its lowest hop. Values are for the settled form unless they say otherwise. A vacancy lies at that O site of the perfect film which is left over when all O are matched to those by the least movement, so it can move while trapped electrons stay on some of the same metals. An ionised one often settles at another site, and its main level then includes that move. Annealing, which wasn't done, would let an ionised one find lower sites and the glass close up further about it, and so raise its levels. Where no other start held two electrons, some moved metals or an O by 1 to 3 Å to make room for them, and how fast such a form arises is unknown. A formation energy has the Fermi level at the conduction edge, counts O from ½O₂ and H from ½H₂ at rest, and has Kumagai and Oba's correction for a charge's images. A level (q/q′) is the Fermi level at which those charges tie. Levels are counted from the same method's conduction edge in the perfect cell, with its atoms at rest, so a negative one is in the gap and a positive one in the band. That edge is at Γ, from a 2×2×2 mesh. Electrons that spread over more than a quarter of the atoms are the band's, and give no value. Atoms' shares and charges, lengths and harmonic wavenumbers are r²SCAN's. A free energy adds the ideal gas and three modes for each atom that comes or goes, and no other change in the film's vibrations or edges. To see whether the glass itself had relaxed, each full shell's form was undone, with any missing O put back in the best of up to 25 holes. A form one hop away wasn't, and may include such a gain. It's the end of one of the lowest few hops, and others may end lower. A metal counts as bonded to O and to H within 2.6 and 2.35 Å for Sn and 2.5 and 2.25 Å for Zn. A bond to O is broken or made if it passes that by 0.15 Å on both sides. Coordinates are in Å from the O, the vacant site, the H or the middle of two H.", "film's_making": "The film is modelled by 6 cubic and periodic cells of 152 atoms, with no surface and no hydrogen of their own. They're fully oxidised (Sn at +4, Zn at +2), so no cation dopes them, and they have no carriers. A learned potential cooled each from a melt, at 30 K/ps from 1,900 to 700 K, at no pressure. Its cations began mixed at random, and cells so small can't show whether they would separate. r²SCAN relaxed the cells to zero pressure, though a cube keeps a shear stress, mostly of 1 to 2 GPa, and aged them: it put a vacancy (neutral, and +2) or a proton at each O, or a hydride beside each metal atom, relaxed, undid that and relaxed again, and kept forms that were over 0.04 eV lower with no O–O or metal–metal bond. A wider search can still find lower ones. A sputtered or ALD film isn't made so, and its structure may differ.", "known_errors": "A random sample of defects was repeated, across some tens of amorphous oxides of In or Sn with various other cations. At the same structures, 34 r²SCAN levels differed in VASP by 0.03 eV, and 70 formation energies by 0.05 (root mean squares; 2 and 4% of the gap). From each method's conduction edge, 136 levels lay on average 0.53 eV higher in r²SCAN than in the RPA with G₀W₀'s edge, and 0.38 higher in HSE06 (20 and 14% of G₀W₀'s gap). DD-PBE0's and HISS's differed from the RPA's by 2 and 4% of it (root mean squares), though their gaps are 19 and 23% wider. None of those was a one-electron level, or that of a hydroxyl's own search. The following tests are of the same methods in amorphous In–Ga–Zn oxides, and not in this film. At 34 sites r²SCAN's search was repeated with twice the effort and another seed. Of their 60 forms, 49 kept their energy within 0.05 eV. Seven came out lower, by up to 0.4 eV (about 30% of r²SCAN's gap), and four higher, by up to 0.75. Forms in five compositions were relaxed again in cells eight times as large, in r²SCAN at the lower cutoff and with no new search. Some bare vacancies then gave their electrons to the band, and fell by 0.4 to 1.5 eV (30% of r²SCAN's gap or more), so the small cell can hold forms that a film wouldn't. They were all three neutral ones whose filled level lay within 0.3 eV of the conduction edge, three of 13 from there to 0.7, and seven of nine at +1 within 0.6, but none of 13 deeper forms. With electrons kept at the defect, 39 levels moved by 0.05 eV (root mean square; 4% of that gap), and 81 formation energies by 0.06, but 20 others, in which more than five atoms move over 0.5 Å, by 0.18 (15%). Where the ionised vacancy barely stays at its site, how far it settles depends on the search. ", "lab_check": "Nothing that this method gives for defects in this film has been checked against measurements. Against six measured amorphous oxides with Sn or Mg, HSE06's gaps were on average 31% too narrow, and HISS's and DD-PBE0's 12 and 15% off (root mean squares). What follows is of the same method in oxides of In, Ga and Zn alone. We found no measured thermodynamic level or formation energy of this defect in an amorphous film, so those and their trends with composition are unchecked. In crystalline ZnO, each method makes the vacancy deep, with no stable +1 charge, as is observed. Its filled level's depth there was 32% (1.0 eV) less than its absorption peak's energy in HSE06, which misses our bar of 0.8 eV, and 9 to 11% less in DD-PBE0 and HISS. With no bar set, 53 neutral vacancies' filled levels in amorphous InGaZnO₄ were compared with the mean optical depths of states in two sorts of transistor, which were put down to vacancies only by comparison with DFT. On average HSE06's were 17 and 31% too shallow, DD-PBE0's 36 and 13% too deep, and HISS's within 15%. HSE06's gap of amorphous InGaZnO₄ is 21% under measured ones, and DD-PBE0's and HISS's are 8 to 9% over.", "cell": {"atoms": "Sn38 Zn19 O95", "side_Å": 12.38, "film's_density_g/cm³": 6.33}, "site": "cell 6, site 126 (Sn3Zn), an O that was chosen at random, apart from its cell's others", "that_O_in_the_perfect_film": {"its_metals_(and_how_many_O_each_has)": "Zn at 2.05 Å (5 O), Sn at 2.08 Å (6 O), Sn at 2.14 Å (6 O), Sn at 2.45 Å (6 O)", "Bader_charge_e": -1.29, "electron's_potential_energy_over_the_mean_at_O_eV": -0.08, "atoms_within_3.5_Å_xyz": "O 0.00 0.00 0.00; Zn -0.27 -1.98 0.49; Sn 0.70 0.30 -1.93; Sn -1.98 0.40 0.69; Sn 2.24 -0.13 0.99; O 2.45 0.46 -0.88; O 1.65 -2.02 0.99; O -2.21 -1.64 0.65; O -1.28 2.25 1.14; O -0.39 -1.39 -2.43; O -2.68 0.33 -1.19; O 1.63 1.38 2.12; O -1.45 0.18 2.75"}, "cell's_gap_eV": {"r²SCAN": 1.19, "DD-PBE0": 3.09, "HISS": 3.2}, "calculated_static_permittivity_in_the_correction": 14.4, "charges": [{"charge": "+2", "starting_structures": "27, of which 2 went to another place or bonding", "has_settled_at_another_O_site": {"its_metals_(and_how_many_O_each_has)": "Sn at 2.00 Å (6 O), Sn at 2.01 Å (6 O), Zn at 2.46 Å (5 O)", "Bader_charge_e": -1.3, "electron's_potential_energy_over_the_mean_at_O_eV": 0.52}, "from_the_chosen_site_Å": 2.95, "film's_change": {"furthest_move": "O by 2.34 Å", "move_over_0.5_Å": "4 O and 2 Zn", "bonds_broken": "3 Sn–O and 4 Zn–O", "bonds_made": "4 Sn–O and 4 Zn–O"}, "formation_energy_eV": {"r²SCAN": 2.54, "DD-PBE0": 3.21}, "of_which_the_images'_correction_in_r²SCAN_eV": 0.28, "a_lower_form_one_hop_away": {"hop": "the vacancy moves", "barrier_in_r²SCAN_eV": 0.39, "formation_energy_eV": {"r²SCAN": 1.63, "DD-PBE0": 2.44}}, "formation_energy_at_the_chosen_site,_before_it_settles_eV": {"r²SCAN": 2.59, "DD-PBE0": 3.32, "HISS": 3.57}}, {"charge": "+1", "starting_structures": "6, of which 5 gave electrons to the conduction band", "trapped_electrons": {"of_the_highest_filled_level": "Sn with 5 O has 28% (and gains 0.49 e)"}, "film's_change": {"furthest_move": "Sn by 0.28 Å"}, "trapped_electrons'_Kohn–Sham_level_eV": {"r²SCAN": -0.31, "DD-PBE0": -1.49, "HISS": -1.3}, "formation_energy_eV": {"r²SCAN": 3.54, "DD-PBE0": 3.95, "HISS": 4.35}, "of_which_the_images'_correction_in_r²SCAN_eV": 0.11}, {"charge": "0", "starting_structures": "35, of which 8 gave electrons to the conduction band", "trapped_electrons": {"of_the_highest_filled_level": "Sn with 5 O has 26% (and gains 0.83 e)"}, "film's_change": {"furthest_move": "Zn by 0.82 Å", "move_over_0.5_Å": "2 Zn and 2 O", "bonds_broken": "1 Sn–O and 3 Zn–O", "bonds_made": "3 Sn–O and 2 Zn–O"}, "atoms_within_3.5_Å_xyz": "Sn 0.53 0.38 -1.77; Zn -0.44 -2.14 0.69; Sn -2.15 0.43 0.70; O 1.39 -1.72 0.78; Sn 2.43 -0.05 1.02; O 2.43 0.66 -0.79; O -1.16 2.16 1.08; O -2.27 -1.61 0.65; O -2.56 0.40 -1.23; O -0.42 -1.42 -2.46; O 1.60 1.36 2.15; O -1.50 0.17 2.70", "trapped_electrons'_Kohn–Sham_level_eV": {"r²SCAN": -0.01, "DD-PBE0": -1.07, "HISS": -0.73}, "formation_energy_eV": {"r²SCAN": 3.59, "DD-PBE0": 3.47, "HISS": 3.88}, "a_lower_form_one_hop_away": {"hop": "the vacancy moves", "barrier_in_r²SCAN_eV": 3.05, "formation_energy_eV": {"r²SCAN": 3.52, "HISS": 3.85}}}], "level_(+2/0)_from_the_conduction_edge_eV": {"r²SCAN": 0.52, "DD-PBE0": 0.13, "HISS": 0.24}, "that_level_with_the_lower_forms_one_hop_away_eV": {"r²SCAN": 0.94, "DD-PBE0": 0.48, "HISS": 0.6}, "stable_charge_at_the_conduction_edge,_before_any_hop": {"r²SCAN": "+2", "DD-PBE0": "+2", "HISS": "+2"}, "those_methods_agree_on_it": true, "levels_with_every_charge_at_the_chosen_site_eV": {"(+2/0)": {"r²SCAN": 0.5, "DD-PBE0": 0.08, "HISS": 0.16}, "(+2/+1)": {"r²SCAN": 0.95, "DD-PBE0": 0.63, "HISS": 0.78}, "(+1/0)": {"r²SCAN": 0.05, "DD-PBE0": -0.48, "HISS": -0.47}}, "correlation_energy_U_there,_the_second_electron's_level_less_the_first's_eV": {"r²SCAN": -0.9, "DD-PBE0": -1.12, "HISS": -1.25}, "notes": ["At charge +1, in r²SCAN, the highest filled level lies over the conduction edge or within 0.6 eV of it, so in a larger cell the band may take its electrons.", "At charge 0, in r²SCAN, the highest filled level lies over the conduction edge or within 0.3 eV of it, so in a larger cell the band may take its electrons.", "At charge 0, r²SCAN's search found a way under 0.2 eV high on which it gives electrons to the conduction band.", "HSE06's relaxation of the perfect film moved an atom by 0.7 Å, so its formation energies may include a change of the film's own."], "note_on_the_runs": "A run of rough relaxations has up to four, with the time of all and the steps of the longest.", "run_times": ["rough r²SCAN relaxations of a search, in our DFT code, 44 runs (151 to 152 atoms): 55 to 1,243 s each on 4 vCPUs (AMD EPYC, AMD EPYC 9755, Intel Xeon).", "relaxations with a learned potential, and not DFT, 2 runs (151 atoms): 4 to 7 s each on one shared H100.", "r²SCAN relaxation and single point, in our DFT code, 7 runs (151 to 152 atoms): 135 to 896 s each on 8 vCPUs (AMD EPYC, Intel Xeon).", "single points in HSE06, DD-PBE0, HISS, with the search for lower states, in our DFT code, 5 runs (151 to 152 atoms): 37 to 125 s each on one H100.", "HSE06 relaxation and single point, in our DFT code, 5 runs (151 to 152 atoms): 19 to 63 s each on one H100.", "the molecule O₂ in each method, in our DFT code (2 atoms): 289 s on 8 vCPUs (AMD EPYC 9755).", "r²SCAN force constants by finite differences, in our DFT code (152 atoms): 141 s on 8 vCPUs (AMD EPYC).", "single points in r²SCAN, HSE06, DD-PBE0, HISS, with the search for lower states, in our DFT code (152 atoms): 123 s on one H100.", "single points in HSE06, with the search for lower states, in our DFT code (152 atoms): 34 s on one H100."]}